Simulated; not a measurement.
{"formula": "CsAg2I3", "space_group": "Pnma", "property": "refractive index and optical absorption", "method": {"name": "r²SCAN+rVV10 by independent particles, moved to HSE06's gap, without excitons, local fields, phonons or spin–orbit coupling", "program": "dft", "known_error": "In our tests on 54 crystals with direct gaps over 1.2 eV, it missed the refractive index measured below the gap by 3% on average, while Abbe numbers were about a quarter too high, and absorption near the edge was often only half the measured."}, "notes": ["The onsets share the error of HSE06's gap. In our tests on 80 compounds of Cu or Ag, HSE06 missed the measured gap by 0.35 eV on average, and was usually too narrow.", "The remaining notes are on the crystal's structure and ground state.", "r²SCAN+rVV10 puts Cu's and Ag's filled d levels too high, so such a compound's gap is typically 1 to 2 eV too narrow, and can close.", "With spin–orbit coupling a gap in r²SCAN+rVV10 is usually too narrow, so it needn't be nearer the real one than the gap without."], "caution": "Some of these results are doubtful; see the notes after them.", "values": {"refractive_index_at_long_wavelengths": 2.04, "electronic_permittivity": 4.15, "refractive_index_at_589_nm": 2.12, "refractive_index_at_589_nm_by_polarisation": {"along a": 2.13, "along b": 2.08, "along c": 2.15}, "birefringence_at_long_wavelengths": 0.055, "birefringence_at_589_nm": 0.076, "abbe_number": 16, "onset_of_direct_absorption_at_1_per_μm_eV": 3.39, "onset_above_band_gap_eV": 0.04, "onset_of_direct_absorption_at_10_per_μm_eV": 4.07, "direct_absorption_at_589_nm_per_μm": 0, "efficiency_of_an_ideal_solar_cell_0.5_μm_thick_by_direct_absorption_percent": 1.7}, "structure": {"cell": {"a": 13.632, "b": 5.891, "c": 11.509}, "sites": [["Cs", "4c", 0.1859, 0.25, 0.0364], ["Ag", "8d", 0.0072, 0.0012, 0.3302], ["I", "4c", 0.1185, 0.25, 0.5123], ["I", "4c", 0.3314, 0.25, 0.745], ["I", "4c", 0.4038, 0.25, 0.3379]], "relaxed_in": "r²SCAN+rVV10", "starting_structure": "a measured one from the Crystallography Open Database"}, "ground_state": {"method": "r²SCAN+rVV10", "program": "dft", "energy_above_hull_meV_per_atom": 0, "magnetic_order": "none"}, "notes_on_the_results": {"notes": ["Every transition is moved up by 0.61 eV, which makes the least direct gap 3.36 eV, as in HSE06. That is also its band gap.", "The transition across r²SCAN+rVV10's least direct gap, at Γ, is allowed: its Kane energy 2|p|²/m is 4.03 eV, as a mean over polarisations (5.8 along a, 0.00 along b and 6.3 along c). That is summed over the 2 transitions within about 0.03 eV of the lowest. Another strong transition lies only 0.06 eV higher, and isn't counted.", "The polarisations' onsets lie close together: their spread, from where one reaches 1 per μm to where all do, is 0.07 eV.", "Up to 10 eV, the mean ε₂, smoothed by 0.1 eV, has peaks of 4.0 at 4.9 eV and 6.6 at 6.9 eV.", "Spin–orbit coupling, which is left out, narrows the least direct gap by 0.30 eV, and may move the onsets by as much.", "The remaining notes are on the crystal's structure and ground state.", "The crystal's relaxation moved far from the starting structure.", "The ground state's band edges weren't searched for again with spin–orbit coupling, so its gap with that may be too wide."]}, "run_times": {"this_property": ["HSE06 single point with band energies (24 atoms, 8 k-points, bands at 5 k-points): 28 s on 32 vCPUs (AMD EPYC).", "r²SCAN+rVV10 single point with independent-particle optics (24 atoms, 24 k-points, 12-point k-mesh for the optics, 351 bands, k·p interpolation between the k-points): 67 s on 16 vCPUs (AMD EPYC).", "r²SCAN+rVV10 single point with independent-particle optics (24 atoms, 24 k-points, 1 k-point for the optics, 61 empty bands): 34 s on 16 vCPUs (AMD EPYC).", "Together these used 42 vCPU-minutes."]}}